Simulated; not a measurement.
{"series": "A molecule breaks one of a surface atom's bonds (the etchant: H₂O₂; the proton's relay: none; the atom's end groups: H; the atom's bonds to the solid: 3; the kind of bond: an end group's)", "what_changes": "the surface and its site", "about": "These values are gathered from the members' own records, and the series may have further members that aren't given here. A pair of members is compared in the methods that have both. The methods disagree on it if two put it in opposite orders, each by more than any stated margin, and it's otherwise too close to tell if one is within that margin. Signs are counted likewise. A percentage is null where the mean size is within the margin. Agreement between methods doesn't show that they're right.", "quantities": [{"quantity": "the reaction energy, in eV", "methods_and_checks": ["Plane-wave PAW DFT on slabs in the DFT code, with no zero-point terms. A learned potential proposed the structures, r²SCAN+rVV10 converged them, and any other method is a single point on those. Where 17 saddles from the same search were set against experiments, mostly for small molecules on silicon and metals, r²SCAN+rVV10's energy from the gas was off by 0.38 eV on average (70% of their mean size), and too low in 16. Against seven measured activation energies of eliminations from silanes, halodisilanes and germanes in the gas, r²SCAN+rVV10 with zero-point terms was off by 0.18 eV on average (8%), and missed our mark on the changes between like reactions (0.28 eV off, or about 100% of their mean size). On those molecules ωB97M-V (7%) and CCSD(T) (5%) met our marks. The highest step of one atom's removal didn't predict the measured activation energies of eight whole etches of Si and SiO₂, and missed our mark. Three of those, all by halogens or their atoms, had a stage for which no path to a stable product was found, and the other five were off by 0.8 eV on average (about 80%). RPBE has no dispersion term, so can put a state that dispersion binds, as it does a large adsorbed molecule, far too high. The methods' agreement is therefore also counted without it."], "members": [{"member": "Si(100)-(2×1), with one H on each dimer atom; site 1; (*Si)₂(*SiH)SiH; bond to H", "note": "Its own record lists a doubt. A search for the etchant's first reaction there has a record of its own.", "r²SCAN+rVV10": -4.23, "HSE06-D3(BJ)": -4.21, "rev-vdW-DF2": -4.02, "RPBE": -3.88, "ωB97M-V": -4.26}, {"member": "Si(111), with one H on each top Si atom; site 1; (*Si)₃SiH; bond to H", "note": "Its own record lists a doubt. A search for the etchant's first reaction there has a record of its own.", "r²SCAN+rVV10": -4.24, "HSE06-D3(BJ)": -4.21, "rev-vdW-DF2": -4.03, "RPBE": -3.87, "ωB97M-V": -4.27}], "agreement": {"margin": 0.03, "all methods but RPBE": {"on_each_member's_sign": {"agree": 2, "disagree": 0}, "on_each_pair's_order": {"agree": 0, "disagree": 0, "too_close_to_tell": 1}}, "all methods": {"on_each_member's_sign": {"agree": 2, "disagree": 0}, "on_each_pair's_order": {"agree": 0, "disagree": 0, "too_close_to_tell": 1}}, "HSE06-D3(BJ) against r²SCAN+rVV10": {"on_each_member's_sign": {"agree": 2, "disagree": 0}, "on_each_pair's_order": {"agree": 0, "disagree": 0, "too_close_to_tell": 1}, "mean_difference": 0.025, "mean_absolute_difference_as_percent_of_the_mean_size": 0.6, "mean_absolute_difference_in_changes_between_members_as_percent_of_their_mean_size": null}, "rev-vdW-DF2 against r²SCAN+rVV10": {"on_each_member's_sign": {"agree": 2, "disagree": 0}, "on_each_pair's_order": {"agree": 0, "disagree": 0, "too_close_to_tell": 1}, "mean_difference": 0.21, "mean_absolute_difference_as_percent_of_the_mean_size": 5.0, "mean_absolute_difference_in_changes_between_members_as_percent_of_their_mean_size": null}, "ωB97M-V against r²SCAN+rVV10": {"on_each_member's_sign": {"agree": 2, "disagree": 0}, "on_each_pair's_order": {"agree": 0, "disagree": 0, "too_close_to_tell": 1}, "mean_difference": -0.03, "mean_absolute_difference_as_percent_of_the_mean_size": 0.7, "mean_absolute_difference_in_changes_between_members_as_percent_of_their_mean_size": null}, "RPBE against r²SCAN+rVV10": {"on_each_member's_sign": {"agree": 2, "disagree": 0}, "on_each_pair's_order": {"agree": 0, "disagree": 0, "too_close_to_tell": 1}, "mean_difference": 0.36, "mean_absolute_difference_as_percent_of_the_mean_size": 8.5, "mean_absolute_difference_in_changes_between_members_as_percent_of_their_mean_size": null}}}]}